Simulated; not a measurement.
{"formula": "La2Pt5Al3", "space_group": "Ibam", "property": "relaxed structure and formation energy", "method": {"name": "r²SCAN", "program": "our DFT code", "known_error": "On alloys and other crystals with few anions or none in our tests, it missed measured formation enthalpies by 0.05 eV per atom and volumes by 1.5% on average. Its competing phases and elements may have used any of our builds. Put on one zero, their energies agreed within 0.13 meV per atom in nine of ten, but about one magnetic run in fifty ended in another state."}, "notes": ["The values with spin–orbit coupling rest on a further run, with no atom moved. All the others leave it out. In our tests on six compounds, our DFT code and VASP differed by 0.01 eV per atom on average in the coupling's effect on the formation energy.", "The hull is built from a list of measured and predicted phases of these elements, in the same method. Most of those were relaxed by a learned potential and then loosely by DFT, which in a few left the potential's cell as it was.", "In our tests the cohesive energies of 22 transition metals missed by 0.4 eV per atom on average, and a compound carries its elements' errors in proportion.", "The states at the Fermi level are averaged over about 0.1 eV.", "A label such as Pt1 counts that element's sites, in the structure's order.", "The formation energy is relative to double hcp La, fcc Pt and fcc Al.", "Our list of phases has no other structure of this formula, so none was compared."], "values": {"formation_energy_eV_per_atom": -1.147, "energy_above_hull_meV_per_atom": 60, "cohesive_energy_eV_per_atom": 5.85, "band_gap_eV": 0.0, "states_at_fermi_level_per_eV_per_atom": 0.55, "unenhanced_sommerfeld_coefficient_mJ_per_K2_per_mol_of_atoms": 1.29, "density_g_per_cm3": 11.37, "volume_Å3_per_atom": 19.49, "magnetic_order": "none", "formation_energy_with_spin_orbit_eV_per_atom": -1.124, "band_gap_with_spin_orbit_eV": 0.0, "states_at_fermi_level_with_spin_orbit_per_eV_per_atom": 0.54, "dimensions_of_bonding": 3, "is_polar": false, "nearest_neighbours_Å": {"Pt–Al": 2.44, "La–Pt": 3.19}, "neighbours": {"La": "11 Pt at 3.19 to 3.66 Å and 6 Al (2 at 3.23, 2 at 3.32 and 2 at 3.52 Å)", "Pt1": "4 Al at 2.48 Å, 4 Pt (2 at 2.96 and 2 at 2.97 Å) and 4 La at 3.49 Å [distorted cuboctahedron]", "Pt2": "2 Al at 2.49 Å (106° apart), 5 Pt (2 at 2.78, 2 at 2.96 and 1 at 2.97 Å) and 4 La (2 at 3.20 and 2 at 3.35 Å)", "Pt3": "3 Al (1 at 2.44 and 2 at 2.51 Å), 2 Pt at 2.78 Å and 5 La at 3.19 to 3.66 Å", "Al1": "4 Pt at 2.51 Å, 2 Al at 2.96 Å and 4 La at 3.32 Å", "Al2": "5 Pt (1 at 2.44, 2 at 2.48 and 2 at 2.49 Å) and 4 La (2 at 3.23 and 2 at 3.52 Å)"}, "lowest_mixture_of_other_formulas": [{"formula": "LaPt3Al2", "space_group": "P6/mmm", "share_of_atoms": 0.6, "formation_energy_eV_per_atom": -1.191, "structure_is_from": "the Materials Project"}, {"formula": "LaPt2Al", "space_group": "Pnma", "share_of_atoms": 0.4, "formation_energy_eV_per_atom": -1.23, "structure_is_from": "OQMD"}], "energy_above_that_mixture_meV_per_atom": 60}, "structure": {"cell": {"a": 9.892, "b": 13.325, "c": 5.914}, "sites": [["La", "8j", 0.2623, 0.1362, 0], ["Pt", "4a", 0, 0, 0.25], ["Pt", "8g", 0, 0.2227, 0.25], ["Pt", "8j", 0.1183, 0.3761, 0], ["Al", "4b", 0.5, 0, 0.25], ["Al", "8j", 0.1355, 0.8896, 0]], "relaxed_in": "r²SCAN", "before_relaxation": {"source": "a calculated one from the Alexandria database", "space_group": "Ibam", "cell": {"a": 10.073, "b": 12.604, "c": 6.238}, "sites": [["La", "8j", 0.2499, 0.1316, 0], ["Pt", "4a", 0, 0, 0.25], ["Pt", "8g", 0, 0.2382, 0.25], ["Pt", "8j", 0.1348, 0.3865, 0], ["Al", "4b", 0.5, 0, 0.25], ["Al", "8j", 0.1229, 0.8801, 0]]}}, "notes_on_the_results": {"notes": ["DFT reaches this structure both by itself and after a learned potential has taken the relaxation's first steps. No distortion of lower symmetry was looked for, except any that an order of spins or orbitals brings, so the crystal may be unstable against one.", "No lower state came from starting with parallel or opposed spins."]}, "run_times": {"relaxation_and_ground_state": ["The learned potential PET-MAD, first guess at the structure, which DFT may not use (20 atoms): 10 s on 4 vCPUs (AMD EPYC).", "Our DFT code, r²SCAN single point, 3 runs (20 atoms): from 28 s (96 k-points, light settings) to 45 s (24 k-points, spin-polarised) on 4 vCPUs (Intel Xeon), summing to 1.9 min.", "Our DFT code, r²SCAN single point, 9 runs: from 15 s to 42 s (both of those: 20 atoms, 96 k-points, spin-polarised, light settings) on 16 vCPUs (Intel Xeon), summing to 4.2 min.", "Our DFT code, r²SCAN relaxation, 3 runs (20 atoms): from 8 s (45 k-points, 4 steps) to 76 s (96 k-points, 16 steps) on 16 vCPUs, summing to 2.2 min.", "Our DFT code, r²SCAN single point with band energies (20 atoms, 135 k-points, bands at 102 k-points): 28 s on 16 vCPUs (Intel Xeon).", "Our DFT code, r²SCAN single point with density of states (20 atoms, 45 k-points, 360-point k-mesh for the density of states): 20 s on 16 vCPUs (Intel Xeon).", "Our DFT code, r²SCAN+SOC single point with density of states (20 atoms, 45 k-points, 360-point k-mesh for the density of states): 75 s on 16 vCPUs (Intel Xeon).", "Together these used 2.4 vCPU-hours."]}}